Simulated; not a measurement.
{"formula": "CeNbO4", "space_group": "C2/c", "property": "electric field gradients and quadrupole couplings", "method": {"name": "r²SCAN+U (U = 1 eV on Ce)", "program": "dft", "known_error": "In our tests on 74 crystals, none a known magnet or with a U, 83 quadrupole couplings lay typically 10% from the measured ones, but small ones can be far off, and in four salts with nearly degenerate d orbitals Fe's Mössbauer splittings were mostly 1.6 to 3 times too large."}, "notes": ["The gradients are for atoms at rest. Vzz is the tensor's principal value of largest size. A coupling is the size of eQVzz/h, for the isotope's tabulated quadrupole moment Q (Stone, IAEA, INDC(NDS)-0833, 2021). A site's number counts its element's sites in the structure's order.", "Spin–orbit coupling is left out, which can move the gradients at and beside Ce. In our tests it moved some heavy elements' by next to nothing, and Bi's in Bi₂Se₃ by over half.", "The gradients are those of the magnetic state, whose order, uneven filling of the orbitals or slight distortion can give a site a gradient or an asymmetry that the structure's symmetry forbids. Where it makes a site's atoms differ, the largest is given. An NQR line leaves out the hyperfine field of that order, which would split it.", "The remaining notes are on the crystal's structure and ground state.", "In our tests on UO₂, CeO₂ and CeF₃, the gap in r²SCAN+U was about 1 to 3 eV too narrow (against the measured gaps in Chen and Kaltsoyannis, J. Phys. Chem. C 126, 11426, 2022; Lukens et al., Chemical Science, 2023; and Itoh et al., Journal of Luminescence, 2009).", "r²SCAN+U can choose the wrong magnetic order, or give one to a crystal that really has none."], "caution": "Some of these results are doubtful; see the notes after them.", "values": {"sites": {"Ce": {"Vzz_1e21_V_per_m2": null}, "Nb": {"Vzz_1e21_V_per_m2": -10.7, "asymmetry": 0.27, "Vzz_axis": "at 73° to its shortest bond (to O)", "isotope": "93Nb", "quadrupole_coupling_size_MHz": 82.9, "highest_NQR_line_MHz": 13.7}, "O1": {"Vzz_1e21_V_per_m2": -1.19, "asymmetry": 0.85, "isotope": "17O", "quadrupole_coupling_size_MHz": 0.734, "highest_NQR_line_MHz": 0.199}, "O2": {"Vzz_1e21_V_per_m2": -1.93, "asymmetry": 0.55, "isotope": "17O", "quadrupole_coupling_size_MHz": 1.19, "highest_NQR_line_MHz": 0.34}}}, "structure": {"cell": {"a": 7.322, "b": 11.452, "c": 5.206, "beta": 131.24}, "sites": [["Ce", "4e", 0, 0.1292, 0.25], ["Nb", "4e", 0, 0.6055, 0.25], ["O", "8f", 0.1519, 0.2946, 0.6617], ["O", "8f", 0.2388, 0.4666, 0.1856]], "relaxed_in": "r²SCAN+U (U = 1 eV on Ce)", "starting_structure": "a measured one from the Crystallography Open Database"}, "ground_state": {"method": "r²SCAN+U", "program": "dft", "energy_above_hull_meV_per_atom": 0, "magnetic_order": "ferromagnetic", "kind_of_order_is_decided_in_this_method": false}, "notes_on_the_results": {"notes": ["In 10²¹ V/m², Vzz comes out as +5.93 (asymmetry 0.42) at Ce. That isn't given as a value, since the f shell may be partly filled, and this calculation can't be relied on for which of its orbitals are filled.", "By Löwdin's projections, Nb's d orbitals hold 3.10 electrons, and dxy + dx²−y² − (dxz + dyz)/2 − dz² is −0.06, with z along the axis of Vzz. These counts move charge from anions to cations, so they compare only between sites with like neighbours, and to about 0.03 electron. A positive imbalance makes Vzz more positive, but uneven p orbitals, which aren't counted, often outweigh it.", "Where the asymmetry is near 1, Vzz's sign and axis say little.", "The remaining notes are on the crystal's structure and ground state.", "The magnetic order is undecided, since the lowest states are too close to rank with confidence.", "The gap depends on the order: in r²SCAN+U and on the same k-points, another state, with opposed spins and no net moment, has a gap that is 0.08 eV wider.", "The electrons with a U may settle in several states, and this is the lowest that a search found in this cell."]}, "run_times": {"this_property": ["r²SCAN+U single point with electric field gradients (12 atoms, 256 k-points, spin-polarised): 39 s on 16 vCPUs (AMD EPYC).", "r²SCAN+U single point (12 atoms, 256 k-points, spin-polarised): 36 s on 16 vCPUs (AMD EPYC).", "Together these used 20 vCPU-minutes."]}}